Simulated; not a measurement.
{"fragment": "Cl", "formula": "Cl", "covered_by": "P*, 5 in the cell, or 5.5 a nm²", "face": "CoAl(110)", "about": "Part of a network of reactions for the thermal atomic layer deposition of CoAl on itself. The slab was cut from the crystal at rev-vdW-DF2's lattice (a = 2.839 Å), and is 6.2 Å thick, with its lowest 50% of atoms held and Al and Co outermost. It's the face that NiAl and RhAl have lowest in rev-vdW-DF2, and its surface energy is 5% above that of CoAl's own lowest, (210), at the middle of the film's range of chemical potentials. In rev-vdW-DF2's tests of this slab with Cl, CO and an adatom, a finer k-mesh than the energies' moved an energy of adsorption by up to 0.02 eV (0.8%), a wider cell (where the site was the same) by 0.006 eV (0.3%), and more held layers by 0.04 eV (1.9%), where the percentages are of those energies' mean size. The clean slab has no moment in rev-vdW-DF2, but r²SCAN+rVV10 has a magnetic state that is 41 meV an atom lower, which isn't used.", "method": "Plane-wave PAW DFT in our DFT code. rev-vdW-DF2 made the structures and vibrations, from starts that learned potentials proposed, and r²SCAN+rVV10, optB88-vdW and RPBE are single points on those structures. optB88-vdW is close kin to rev-vdW-DF2, so their agreement shows little. RPBE has no dispersion, so it binds large fragments too weakly, to the slab and to each other. A star marks what is adsorbed. Energies are electronic, with no zero-point energy unless they say so. PET-MAD ran with D3 dispersion. The slab is Al32Co32, with its lowest 32 atoms held, in a cell of 0.91 nm² by 22.5 Å, with a dipole correction. Its k-mesh is 2×2 shifted for structures and 3×3 shifted for energies, which are extrapolated from a Gaussian smearing of 0.2 eV. Each energy had a search for lower electronic states. rev-vdW-DF2's also tested for a magnet, and the other methods have spin only where it found one. In a bond or a structure the slab's atoms are marked (s) and the layer's (l), and z is from the slab's highest atom under the layer alone. Atoms count as bonded within 1.22 times the sum of their covalent radii plus 0.1 Å, and hollows of different stacking aren't told apart. Wavenumbers are with the slab held still, so by the reduced mass the stretch of a bond to one of its atoms is too low, by up to about half where that atom is much the lighter. The layer is held still too, so the stretch of a heavy atom's bond to one of its light atoms can be several times too low. The layer serves as the surface. Its atoms stay near their places in the lowest arrangement found in which all touch the slab, and none of the slab's moves by over about 1.8 Å. Each energy is taken against that layer alone. Whatever the equation names is added to the whole layer. Whether such a layer would form, or last at a process's temperature, isn't tested here.", "the_layer_alone_in_rev-vdW-DF2": {"copies_by_their_bonds": {"P to 2 Al and 2 Co": 5}}, "known_errors": ["Against 9 binding energies of H, O and small molecules on Ru, Rh and Ir, derived from measurements, the mean absolute error was 0.33 eV (29% of the mean size) in rev-vdW-DF2, 0.49 (43%) in r²SCAN+rVV10, 0.33 (29%) in optB88-vdW and 0.29 (25%) in RPBE. In rev-vdW-DF2, all of them were too strong. RPBE's error is mostly that of NH₃ and two alkanes, which it binds too weakly or not at all. In rev-vdW-DF2, 7 differences between them of over 0.2 eV (0.61 on average) were 25% off, and 100% had the right sign. So rev-vdW-DF2 missed our pass mark (0.2 eV and 25%, with differences under 50% off and 85% right in sign). Trends between faces are barely tested. No measured case had a halogen, a precursor or a large ligand, or was on Mo or a compound.", "That check is of clean faces. Among spectators only two values were checked, water's binding among O on Ru and CO's barrier to burning among O on Rh (with 0.44 of a layer, against the measured 0.5), and the mean absolute error was 0.18 eV (20% of the mean size) in rev-vdW-DF2, 0.33 (37%) in r²SCAN+rVV10, 0.18 (21%) in optB88-vdW and 0.27 (30%) in RPBE. These are too few for a pass.", "A lower arrangement may exist. A fragment that is no step's reactant has seldom had such a start.", "Of 161 random states and tops on covered faces, a search twice as long from another seed found one lower by over 0.1 eV for 29 (18%), by 1.12 eV at most, and only a higher one for 25. It found one for 1 of the 2 that had none.", "In 14 random cases with no spin in the narrower cells, VASP's r²SCAN+rVV10 gave the saddles' heights over their two ends within 0.008 eV of this program's on average (1.0% of their mean size), and 0.04 eV at worst."], "search": "The learned potential PET-MAD relaxed 32 starts. Another learned potential relaxed the lowest again, with more starts. DFT relaxed 5 of the proposed structures.", "reaction": "Cl(g) → Cl*", "its_energy_eV": {"covered": {"rev-vdW-DF2": -2.86, "r²SCAN+rVV10": -2.94, "optB88-vdW": -2.8, "RPBE": -2.19, "range": "0.75 eV, 28% of their mean size (0.14 eV without RPBE)", "signs": "agree"}, "clean": {"rev-vdW-DF2": -3.82, "r²SCAN+rVV10": -3.99, "optB88-vdW": -3.75, "RPBE": -3.24}}, "rise_from_the_clean_face_eV": {"rev-vdW-DF2": 0.95, "r²SCAN+rVV10": 1.05, "optB88-vdW": 0.95, "RPBE": 1.04, "range": "0.10 eV, 10% of their mean size (0.10 eV without RPBE)", "signs": "agree"}, "in_rev-vdW-DF2": {"bonded": "Cl to 1 Al and 2 Co", "bonded_on_the_clean_face": "Cl to 1 Al and 2 Co", "bonds_to_the_slab_Å": {"Cl1–Al(s)": [2.34], "Cl1–Co(s)": [2.35, 2.35]}, "bader_charge_e": -0.63, "work_function_eV": {"the_layer_alone": 5.44, "with_it": 5.35}, "moment_of_the_cell_μB": {"the_layer_alone": 2.78, "with_it": 3.44}, "wavenumbers_cm-1": "129 178 224", "structure_Å": "Cl1 0.00 0.00 1.70; Al(s) 1.24 -0.88 -0.08; Co(s) 0.33 1.58 -0.02; Co(s) -1.38 -0.83 -0.02"}, "doubts": ["Some of these results are doubtful; see the notes after them."], "notes_on_the_results": {"doubts": ["Cl* has a moment, but r²SCAN+rVV10 would make the whole slab a magnet. So that method ran without spin, and its energy includes rev-vdW-DF2's change with spin, of -0.06 eV.", "Cl* has a moment in RPBE that differs from rev-vdW-DF2's by over 2 μB, so that energy may include the slab's own magnetism.", "The layer alone has a moment, but r²SCAN+rVV10 would make the whole slab a magnet. So that method ran without spin, and its energy includes rev-vdW-DF2's change with spin, of -0.05 eV.", "The layer alone has a moment in RPBE that differs from rev-vdW-DF2's by over 2 μB, so that energy may include the slab's own magnetism."]}, "run_times": ["a search for a fragment's layers with the learned potential PET-MAD (84 atoms): 2,262 s on 16 vCPUs (AMD EPYC).", "anneals by molecular dynamics, and relaxations with a learned potential, and not DFT (69 atoms): 92 s on one shared H100.", "relaxations with a learned potential, and not DFT, 2 runs (69 to 70 atoms): 1 to 3 s each on one shared H100.", "rev-vdW-DF2 relaxation of a slab in our DFT code, 10 runs (69 to 70 atoms): 36 to 133 s each on 16 vCPUs (AMD EPYC, Intel Xeon).", "rev-vdW-DF2 single point on a slab in our DFT code, with a search for lower electronic states, 6 runs (69 to 70 atoms): 27 to 1,003 s each on 16 vCPUs (AMD EPYC, Intel Xeon).", "a search for a fragment's poses with the learned potential PET-MAD (70 atoms): 56 s on 16 vCPUs (AMD EPYC).", "r²SCAN+rVV10 single point on a slab in our DFT code, with a search for lower electronic states, 2 runs (69 to 70 atoms): 70 to 111 s each on 16 vCPUs (AMD EPYC, Intel Xeon).", "optB88-vdW single point on a slab in our DFT code, with a search for lower electronic states, 2 runs (69 to 70 atoms): 478 to 556 s each on 16 vCPUs (AMD EPYC).", "RPBE single point on a slab in our DFT code, with a search for lower electronic states, 2 runs (69 to 70 atoms): 264 to 457 s each on 16 vCPUs (AMD EPYC).", "rev-vdW-DF2 force constants of an adsorbate by finite differences in our DFT code (70 atoms): 113 s on 16 vCPUs (Intel Xeon)."]}